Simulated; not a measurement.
{"film": "amorphous InGaZnO₄ of low density (5.53 g/cm³)", "defect": "one added H", "series": "Added H atoms in amorphous InGaZnO₄ of low density (5.53 g/cm³), from site to site", "method": "Plane-wave PAW DFT in our DFT code, at the one k-point (¼, ¼, ¼) and at the film's own fixed lattice. r²SCAN found the structures, with the middle of a smooth cutoff at 330 eV in the searches and then at 540 eV. HSE06, DD-PBE0 and HISS are single points at those structures, at 510 eV. DD-PBE0 has 1/ε∞ = 0.292 of exact exchange, by the film's calculated ε∞, and HISS is a double range-separated hybrid. An even number of electrons was relaxed without spin, and then tested for a lower magnetic state in r²SCAN, but in the hybrids only at saddles with a narrow gap. \"HSE06, relaxed\" is no single point, but has each structure converged again in HSE06. At each charge DFT relaxed starting structures about the site, and for a full shell that stayed there a learned potential proposed more. The lowest form at the site was taken, which needn't be the lowest in the cell. Where hops were searched, it then settled, step by step, into any lower minimum that it reaches with its electrons kept, either over less than 0.2 eV or, if that minimum is no hop away, by a way no higher than its lowest hop. Values are for the settled form unless they say otherwise. H was searched throughout one sphere, of radius 3.5 Å about an O, so its forms lie at different places. At +1 it's a hydroxyl. At −1 it was searched as H⁻ on metal, and separately as a hydroxyl beside two electrons that metals trap within 4.2 Å of the H, and a level takes the lower of those in each method unless it says otherwise. That second search mostly began by drawing two metals together as the O between them made way. It had no learned potential, hops or settling, so how fast its form arises is unknown, and charge 0 wasn't started from it. A formation energy has the Fermi level at the conduction edge, counts O from ½O₂ and H from ½H₂ at rest, and has Kumagai and Oba's correction for a charge's images. A level (q/q′) is the Fermi level at which those charges tie. Levels are counted from the same method's conduction edge in the perfect cell, with its atoms at rest, so a negative one is in the gap and a positive one in the band. That edge is at Γ, from a 2×2×2 mesh. Electrons that spread over more than a quarter of the atoms are the band's, and give no value. Atoms' shares and charges, lengths and harmonic wavenumbers are r²SCAN's. A free energy adds the ideal gas and three modes for each atom that comes or goes, and no other change in the film's vibrations or edges. To see whether the glass itself had relaxed, each full shell's form was undone, with any missing O put back in the best of up to 25 holes. A form one hop away wasn't, and may include such a gain. It's the end of one of the lowest few hops, and others may end lower. In, Ga and Zn count as bonded to O within 2.65, 2.35 and 2.5 Å, and to H within 2.45, 2.2 and 2.25. A bond to O is broken or made if it passes that by 0.15 Å on both sides. Coordinates are in Å from the O, the vacant site, the H or the middle of two H.", "film's_making": "The film is modelled by 8 cubic, periodic and stoichiometric cells of 168 atoms, with no surface and no hydrogen of their own. A learned potential cooled each from a melt, at 10 K/ps from 1,900 to 700 K, in a swollen box that it then released, which left it less dense, with wider voids. r²SCAN relaxed the cells to zero pressure, though a cube keeps a shear stress of about 1 GPa, and aged them: it put a vacancy (neutral, and +2) or a proton at each O, or a hydride beside each metal atom, relaxed, undid that and relaxed again, and kept any form that was over 0.04 eV lower with no O–O or metal–metal bond. A wider search can still find lower ones. A sputtered or ALD film isn't made so, and its structure may differ.", "known_errors": "At 34 sites r²SCAN's search was repeated with twice the effort and another seed. Of their 60 forms, 49 kept their energy within 0.05 eV. Seven came out lower, by up to 0.4 eV (about 30% of r²SCAN's gap), and four higher, by up to 0.75. Forms in five compositions were relaxed again in cells eight times as large, in r²SCAN at the lower cutoff and with no new search. Some bare vacancies then gave their electrons to the band, and fell by 0.4 to 1.5 eV (30% of r²SCAN's gap or more), so the small cell can hold forms that a film wouldn't. They were all three neutral ones whose filled level lay within 0.3 eV of the conduction edge, three of 13 from there to 0.7, and seven of nine at +1 within 0.6, but none of 13 deeper forms. With electrons kept at the defect, 39 levels moved by 0.05 eV (root mean square; 4% of that gap), and 81 formation energies by 0.06, but 20 others, in which more than five atoms move over 0.5 Å, by 0.18 (15%). At the same structures, 16 r²SCAN levels differed in VASP by 0.04 eV, and 40 formation energies by 0.07 (root mean squares; 3 and 5% of the gap). From each method's conduction edge, 29 levels lay on average 0.57 eV higher in r²SCAN than in the RPA with G₀W₀'s edge, and 0.40 higher in HSE06 (19 and 14% of G₀W₀'s gap). DD-PBE0's and HISS's differed from the RPA's by 2 and 5% of it (root mean squares), though their gaps are 17% wider. Those tests were made before the hydroxyl was searched at −1. With about twice the starts its energy stayed within 0.05 eV at 17 of 24 sites, fell at six, by up to 0.3 eV (about 25% of r²SCAN's gap), and rose at one, by 0.4. A site then also starts from the whole cell's other minima, which lowered about one in eight, by a median of 0.3 eV and up to 1.2. Others may be missed by as much. In cells eight times as large, 20 forms with two electrons trapped beside one H were relaxed again too. Five of the nine whose filled level lay over r²SCAN's conduction edge or within 0.3 eV of it gave them to the band, but none of 11 deeper ones. With their electrons kept, their levels moved by 0.05 eV (root mean square; 3% of r²SCAN's gap). With the hydroxyl, 13 r²SCAN levels differed in VASP by 0.02 eV (2% of the gap), and 11 lay on average 0.57 eV over the RPA's, HSE06's 0.36 over, DD-PBE0's 0.04 under and HISS's 0.06 over (19, 12, 1 and 2% of G₀W₀'s gap). The correction for images puts its whole charge at the H, which by a model of two point charges lowers its level by about 0.02 eV.", "lab_check": "We found no measured thermodynamic level or formation energy of this defect in an amorphous film, so those and their trends with composition are unchecked. r²SCAN and HSE06 make H a shallow donor in crystalline ZnO, In₂O₃ and β-Ga₂O₃, as H or muonium is observed to be, while DD-PBE0 and HISS put its (+1/−1) level 0.3 eV under β-Ga₂O₃'s conduction edge. In dense amorphous InGaZnO₄ each method makes the lowest H⁺ stabler than the lowest H⁻ up to the conduction edge, in all eight cells, and in HSE06 no neutral atom was stable at any of 58 sites, as measured carriers and muons imply. A hydroxyl beside two trapped electrons, which was searched after that check, is stabler than the cell's lowest H⁺ at the edge in one of them in DD-PBE0 and HISS, and in none in r²SCAN or HSE06. With no bar set, H⁻'s filled level there (at the 50 or so sites where it stood out from the valence band) was on average 27% shallower in HSE06 than a measured state that grows with H but may be OH's, and 3 to 6% deeper in HISS and DD-PBE0. Five of hydrogen's harmonic wavenumbers in crystalline ZnO and In₂O₃ were 5.3% from measured ones in r²SCAN (root mean square, with the stretches' anharmonicity taken out), which just misses our bar of 5%. HSE06's gap of amorphous InGaZnO₄ is 21% under measured ones, and DD-PBE0's and HISS's are 8 to 9% over.", "cell": {"atoms": "In24 Ga24 Zn24 O96", "side_Å": 13.09, "film's_density_g/cm³": 5.53}, "site": "cell 5, site 152, an O that was chosen at random, apart from its cell's others", "cell's_gap_eV": {"r²SCAN": 1.24, "HSE06": 2.42, "DD-PBE0": 3.53, "HISS": 3.3, "HSE06, relaxed": 2.49}, "calculated_static_permittivity_in_the_correction": 11.0, "charges": [{"charge": "+1", "starting_structures": "50, of which 9 went to another place or bonding", "hydrogen_is": "a hydroxyl", "hydrogen": [{"nearest_O_Å": 0.967, "next_O_Å": 2.45, "between_those_O_Å": 2.81, "nearest_O's_metals": "Zn at 2.05 Å (5 O), In at 2.22 Å (6 O), In at 2.25 Å (6 O)", "Bader_charge_e": 0.59}], "from_the_chosen_site_Å": 2.77, "film's_change": {"furthest_move": "Zn by 3.39 Å", "move_over_0.5_Å": "1 Zn, 2 O and 2 In", "bonds_broken": "2 In–O and 3 Zn–O", "bonds_made": "1 In–O and 2 Zn–O"}, "atoms_within_3.5_Å_xyz": "H 0.00 0.00 0.00; O 0.75 -0.47 0.38; O 0.00 -0.82 -2.31; O -2.38 0.72 0.76; Zn 2.56 0.49 0.23; In 0.90 -2.43 -0.73; In 0.84 -0.98 2.54; O -1.03 -2.78 -0.16; O 1.89 2.29 0.42; O 0.04 1.15 2.90; Ga 1.16 0.46 -2.99; Ga 0.82 2.52 1.88; O 2.62 0.53 -1.91; O 0.68 2.21 -2.51; Zn -2.17 0.23 2.63; In -1.90 -0.49 -2.88", "H's_wavenumbers_cm⁻¹": [3738, 754, 699], "formation_energy_eV": {"r²SCAN": -0.89, "HSE06": -0.65, "DD-PBE0": -0.16, "HISS": -0.25, "HSE06, relaxed": -0.61}, "of_which_the_images'_correction_in_r²SCAN_eV": 0.14, "to_add_for_a_free_energy_eV": {"for its H, against 0.05 bar of H₂": {"100 °C": 0.44}}}, {"charge": "0", "searched_without": "any start from the hydroxyl beside trapped electrons, which with one electron may be a form too, and the lowest", "starting_structures": "2, of which 2 gave electrons to the conduction band", "no_form": "r²SCAN found none here, and the hybrids weren't tried."}, {"charge": "−1", "searched_as": "H⁻ on metal", "starting_structures": "45, of which 8 went to another place or bonding and 5 gave electrons to the conduction band", "hydrogen_is": "H on metal", "hydrogen": [{"nearest_O_Å": 2.658, "its_metals": "In at 1.72 Å (4 O)", "Bader_charge_e": -0.32}], "from_the_chosen_site_Å": 2.86, "film's_change": {"furthest_move": "O by 1.42 Å", "move_over_0.5_Å": "4 O and 1 In", "bonds_broken": "1 In–O and 1 Zn–O", "bonds_made": "2 Ga–O and 1 Zn–O"}, "atoms_within_3.5_Å_xyz": "H 0.00 0.00 0.00; In 0.49 -0.08 1.65; O -0.13 -2.48 -0.96; O 2.58 0.16 0.80; O -0.88 2.61 0.28; O -2.51 -1.06 0.56; O 0.89 0.77 -2.54; Ga -1.95 -2.01 -0.89; In 0.34 -1.25 -2.64; O -1.21 0.82 2.62; O 0.00 -2.22 2.18; O -1.76 -1.07 -2.46; Ga 3.14 -1.39 0.02; O 2.61 -1.32 -1.85", "H's_wavenumbers_cm⁻¹": [1731, 640, 538], "highest_filled_Kohn–Sham_level_with_over_8%_on_H,_where_near_or_over_the_valence_edge_eV": {"r²SCAN": -1.15, "HSE06": -2.0, "DD-PBE0": -3.06, "HISS": -2.76, "HSE06, relaxed": -2.08}, "formation_energy_eV": {"r²SCAN": 1.08, "HSE06": 0.93, "DD-PBE0": 0.49, "HISS": 0.65, "HSE06, relaxed": 0.9}, "of_which_the_images'_correction_in_r²SCAN_eV": 0.09, "to_add_for_a_free_energy_eV": {"for its H, against 0.05 bar of H₂": {"100 °C": 0.29}}}, {"charge": "−1", "searched_as": "a hydroxyl beside two trapped electrons", "starting_structures": "100, of which 34 gave electrons to the conduction band, 21 went to another place or bonding and 8 trapped their charge elsewhere in the film. The structure given was relaxed from a minimum of another search in this cell", "hydrogen_is": "a hydroxyl", "hydrogen": [{"nearest_O_Å": 1.006, "next_O_Å": 1.59, "between_those_O_Å": 2.54, "nearest_O's_metals": "Zn at 2.16 Å (4 O), In at 2.20 Å (5 O), In at 2.23 Å (5 O)", "Bader_charge_e": 0.64}], "trapped_electrons": {"of_the_highest_filled_level": "In with 3 O has 26% (and gains 0.79 e), In with 4 O has 11% (and gains 0.28 e)", "closest_of_those_metals": "In–In at 3.04 Å, against 3.52 in the perfect film"}, "from_the_chosen_site_Å": 0.98, "film's_change": {"furthest_move": "O by 1.49 Å", "move_over_0.5_Å": "6 O, 2 In, 2 Zn and 1 Ga", "bonds_broken": "5 In–O and 4 Zn–O", "bonds_made": "3 In–O and 3 Zn–O"}, "atoms_within_3.5_Å_xyz": "H 0.00 0.00 0.00; O 0.49 0.37 0.80; O -0.64 -1.12 -0.93; Zn -0.02 -2.24 0.57; O -2.06 1.42 -0.52; Zn 0.70 2.50 0.49; Zn -2.37 -0.28 -1.21; In 2.68 0.09 0.53; In -0.57 0.01 2.68; O 2.05 -2.11 0.68; O 0.84 2.52 -1.45; Ga -0.12 -1.98 -2.46; O -1.28 -1.94 2.17; O -2.37 1.03 2.24; O 2.39 2.11 1.28", "H's_wavenumbers_cm⁻¹": [2910, 1156, 1015], "trapped_electrons'_Kohn–Sham_level_eV": {"r²SCAN": -0.25, "HSE06": -0.79, "DD-PBE0": -1.73, "HISS": -1.24, "HSE06, relaxed": -0.93}, "formation_energy_eV": {"r²SCAN": 0.52, "HSE06": 0.39, "DD-PBE0": 0.05, "HISS": 0.41, "HSE06, relaxed": 0.34}, "of_which_the_images'_correction_in_r²SCAN_eV": 0.13, "relaxed_at_+1,_in_r²SCAN_at_the_lower_cutoff": {"over_the_form_given_at_+1_eV": 0.4, "film's_furthest_atom_from_its_first_place_Å": 0.86}}], "level_(+1/−1)_from_the_conduction_edge_eV": {"r²SCAN": 0.7, "HSE06": 0.52, "DD-PBE0": 0.1, "HISS": 0.33, "HSE06, relaxed": 0.48}, "that_level_with_each_form_at_−1_eV": {"searched as H⁻ on metal": {"r²SCAN": 0.98, "HSE06": 0.79, "DD-PBE0": 0.32, "HISS": 0.45, "HSE06, relaxed": 0.75}, "searched as a hydroxyl beside two trapped electrons": {"r²SCAN": 0.7, "HSE06": 0.52, "DD-PBE0": 0.1, "HISS": 0.33, "HSE06, relaxed": 0.48}}, "stable_charge_at_the_conduction_edge,_before_any_hop": {"r²SCAN": "+1", "HSE06": "+1", "DD-PBE0": "+1", "HISS": "+1", "HSE06, relaxed": "+1"}, "those_methods_agree_on_it": true, "notes": ["At charge +1, the film doesn't go back once the defect is undone, but in r²SCAN stays 0.40 eV over where it began.", "In the first form at −1, the film doesn't go back once the defect is undone, but in r²SCAN stays 0.19 eV over where it began.", "In the second form at −1, in r²SCAN, the highest filled level lies over the conduction edge or within 0.3 eV of it, so in a larger cell the band may take its electrons.", "In the second form at −1, the film doesn't go back once the defect is undone, but in r²SCAN stays 0.69 eV over where it began."], "note_on_the_runs": "A run of rough relaxations has up to four, with the time of all and the steps of the longest.", "run_times": ["rough r²SCAN relaxations of a search, in our DFT code, 32 runs (168 to 169 atoms): 52 to 648 s each on 8 vCPUs (AMD EPYC, Intel Xeon).", "relaxations with a learned potential, and not DFT, 2 runs (169 atoms): 3 to 5 s each on one shared H100.", "r²SCAN relaxation and single point, in our DFT code, 7 runs (168 to 169 atoms): 224 to 383 s each on 8 vCPUs (AMD EPYC, AMD EPYC 9755).", "single points in HSE06, DD-PBE0, HISS, with the search for lower states, in our DFT code, 3 runs (168 to 169 atoms): 41 to 51 s each on one H200.", "HSE06 relaxation and single point, in our DFT code, 3 runs (168 to 169 atoms): 22 to 25 s each on one H200.", "r²SCAN force constants by finite differences, in our DFT code, 3 runs (169 atoms): 255 to 541 s each on 8 vCPUs (AMD EPYC, AMD EPYC 9755).", "the molecule H₂ in each method, in our DFT code (2 atoms): 53 s on one H200.", "rough r²SCAN relaxations of a search, in our DFT code, 28 runs (168 to 169 atoms): 125 to 1,622 s each on 4 vCPUs (AMD EPYC, AMD EPYC 9755, Intel Xeon).", "single points in HSE06, DD-PBE0, HISS, with the search for lower states, in our DFT code (169 atoms): 66 s on one H100.", "HSE06 relaxation and single point, in our DFT code (169 atoms): 29 s on one H100.", "single points in r²SCAN, HSE06, DD-PBE0, HISS, with the search for lower states, in our DFT code (168 atoms): 127 s on one H200.", "single points in HSE06, with the search for lower states, in our DFT code (168 atoms): 36 s on one H200."]}